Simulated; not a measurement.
{"formula": "AgMnO4", "space_group": "P2_1/c", "property": "point defect", "of": {"defect": "C on O's site", "site": ["O", "4e", 0.1973, 0.646, 0.0892]}, "method": {"name": "r²SCAN supercell at one k-point, searched from several starting structures in PBEsol, corrected for its size, and set against HSE06's band edges", "program": "VASP 6.6.1, with our DFT code for the band edges and the permittivity, and pydefect 0.10.1 for the correction", "known_error": "Twenty-four acceptors' levels were 0.26 eV from measured ones on average, and mostly too deep; formation energies were 0.5 eV off for Schottky and Frenkel pairs, nearly all in halides, and a like calculation of neutral oxygen vacancies was 0.8 eV off."}, "notes": ["The remaining notes are on the crystal's structure and ground state.", "r²SCAN puts Cu's and Ag's filled d levels too high, so such a compound's gap is typically 0.8 to 1.5 eV too narrow, and can close."], "caution": "Some of these results are doubtful; see the notes after them.", "structure": {"cell": {"a": 5.568, "b": 8.269, "c": 8.687, "beta": 126.11}, "sites": [["Ag", "4e", 0.0986, 0.0395, 0.343], ["Mn", "4e", 0.3915, 0.6884, 0.6532], ["O", "4e", 0.1973, 0.646, 0.0892], ["O", "4e", 0.23, 0.5612, 0.4826], ["O", "4e", 0.2818, 0.2264, 0.788], ["O", "4e", 0.4212, 0.6152, 0.8369]], "relaxed_in": "r²SCAN", "starting_structure": "a measured one from the Crystallography Open Database"}, "values": {"host_band_gap_eV": 1.44, "stable_charges": [2, 1, 0], "transition_levels": [{"charges": "+2/+1", "above_valence_band_eV": 0.38, "below_conduction_band_eV": 1.06}, {"charges": "+1/0", "above_valence_band_eV": 1.02, "below_conduction_band_eV": 0.42}], "formation_energy_with_fermi_level_at_valence_band_top_eV": {"+2": 6.53, "+1": 6.9, "0": 7.92}, "formation_energy_with_fermi_level_in_mid_gap_eV": 7.62, "growth_for_these_energies": {"chemical_potentials_from_elements_at_0_K_eV": {"C": -4.44, "O": 0.0}, "in_equilibrium_with": ["the phases into which the crystal would decompose, in its place", "solid MnO₂ from the Materials Project", "solid Ag₄Mn₃O₈ from the Materials Project", "solid Ag₂CO₃ from the Materials Project"]}, "unpaired_electrons": {"+2": 0, "+1": null, "0": 2}}, "ground_state": {"method": "r²SCAN", "program": "our DFT code", "energy_above_hull_meV_per_atom": 75, "magnetic_order": "none"}, "notes_on_the_results": {"notes": ["Charges from +2 to −2 were calculated, in a supercell of 96 atoms whose images lie 11.1 Å apart. There, at one mean-value k-point, away from Γ, VASP relaxed 20 defect structures with PBEsol, and then, with r²SCAN, the best at each charge that the defect held. A relaxation stops, often at its first step in the second functional, once it is predicted to gain under 4 meV more in the first or 8 meV in the second, and that gain is counted. One that runs out of steps may have up to 50 meV left. The size correction (after Kumagai and Oba) uses a static permittivity of 9.5 to 12.7 by axis. Of three sites it is on the one that is lowest at a charge of −2, by 0.01 and 0.46 eV in PBEsol. Its other charges were started only there, and on another site its levels may differ. Of the four sites that O has, only three were calculated.", "Aligned by the mean electrostatic potential, HSE06's valence-band top lies 0.52 eV below r²SCAN's, and its conduction-band bottom 0.21 eV above r²SCAN's, whose gap is 0.71 eV with the supercell's settings. Unless it is said below, a deep level stays put while those edges move, so its depth changes by that edge's shift.", "At a charge of 0 the electron has a wide orbital made of the band's own states, so that electron's energy is counted from the conduction-band bottom, and moves with it from r²SCAN to HSE06.", "At a charge of 0, with two unpaired electrons and 64% of the atoms' spin on two Mn, it has 1 O at 1.26 Å, where O had 1 Mn at 1.63 Å (of which 1 Mn is now 1.97 Å away), and lies 1.0 Å off the site. At a charge of +1, with one unpaired electron and 56% of the atoms' spin on one Mn, it has 1 O at 1.26 Å, where O had 1 Mn at 1.63 Å (of which 1 Mn is now 1.99 Å away), and lies 1.0 Å off the site. At a charge of +2, it has 1 O at 1.26 Å, where O had 1 Mn at 1.63 Å (of which 1 Mn is now 2.04 Å away), and lies 1.0 Å off the site.", "By these energies the crystal can't form from O₂ at 1000 K and 1 bar (−1.10 eV for O), so, of the growths that its competing phases allow, the one that needs the least of that gas is taken, whether or not it is the best. These energies put the crystal 68 meV per atom above its competing phases of other formulas, so it is taken as level with them, which narrows the chemical potentials' range or fixes them.", "The following capture's numbers are only for information, and aren't settled, since a carrier has a wide orbital, which so small a cell confines. At a charge of 0 the defect can capture a hole from the valence-band top, which frees 1.02 eV. The atoms then move, by 1.2 amu^½ Å in mass-weighted distance, and give 0.13 eV to phonons, so the emission peaks at 0.89 eV. Of that relaxation, 0.04 eV is the correction for the cell's size, mostly for the ions' polarisation beyond it. The motion and its forces are only those within the cell. By the forces that set off that motion, the phonons' mean energy is 71 meV, and so the Huang–Rhys factor is 1.8. That makes the band 0.23 eV wide at half its height in the cold, and 0.24 eV at 300 K. The two states' parabolas cross 1.5 eV up, which is the classical barrier to capture without light. Any error in HSE06's gap passes into these energies.", "The spin isn't settled, since with three unpaired electrons the charge of +1 lies only about 0.08 eV higher than with one.", "These further numbers aren't settled. A state at a charge of −1 isn't counted, since a carrier is too loosely held for this method to be trusted on its energy. If it is counted, then by r²SCAN's own states, at +2, +1, 0, −1 and −2, (0/−1) lies 0.03 eV below the conduction-band bottom. A carrier in a wide orbital is counted from its band edge there, and moves with it from r²SCAN to HSE06. The energy of so spread an electron depends on the cell. At its one k-point, the perfect crystal's lowest empty level lies 0.05 eV above the conduction-band bottom.", "These numbers aren't settled, and are only for information. With the Fermi level at the valence-band top, the formation energy came out at 13.15 eV at a charge of −2.", "No growth is in equilibrium with so unstable a crystal. Its own atoms' chemical potentials are on average 0.07 eV higher than those that are used, and one element's may be many times that, which would shift the formation energies, but not the levels.", "The level (+2/+1) lies inside r²SCAN's own valence band, and would leave the gap if it moved with that edge to HSE06's. Each charge's spin was chosen at a k-point that splits degenerate levels, and in PBEsol unless another came close there, so a higher one may be the true one. Only the nearest neighbours are listed, so longer bonds may be left out.", "Another form of this crystal is 5 meV per atom lower, so this one may be unstable to a distortion that this supercell can't hold."]}, "run_times": {"this_property": ["Our DFT code, r²SCAN single point (24 atoms, 36 k-points): 14 s on 4 vCPUs (Intel Xeon 6975P-C).", "Our DFT code, HSE06 single point with band energies (24 atoms, 54 k-points, bands at 2 k-points): 3.3 min on 16 vCPUs (AMD EPYC).", "Our DFT code, r²SCAN single point with band energies (24 atoms, 60 k-points, bands at 4 k-points): 20 s on 16 vCPUs (Intel Xeon).", "Our DFT code, r²SCAN DFPT Γ-point phonons, permittivity and Born charges with their ground state (24 atoms, 120 k-points, further k-points of its own for the field's response): 10 min on 16 vCPUs (Intel Xeon).", "pydefect, finite-size charge corrections, 24 runs: 2 to 4 s each on 4 vCPUs, summing to 67 s.", "Its runs, timed or not, include those on the perfect crystal, and any on an element, but not those behind its hull of competing phases."]}}